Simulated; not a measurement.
{"formula": "La3Zn4In7", "space_group": "C2/m", "property": "optical response and colour of a metal", "method": {"name": "r²SCAN", "program": "dft", "known_error": "In our tests on 21 metals, its reflectance near 633 nm missed the measured one by 4 percentage points in the median, but by 19 to 28 in copper, TiN and AuAl₂, and in an earlier test by 38 in VN."}, "notes": ["The spectrum is that of independent particles, without local fields or spin–orbit coupling. The free electrons' damping isn't calculated, but taken as 0.1 eV. The transitions between bands are smeared by 0.1 eV, and their lifetimes, which would smooth peaks and dips, are left out.", "A reflectance is a flat surface's at normal incidence, and the colour is that of its mirror reflection in daylight. They and ε are means over polarisations. The film is free-standing and has that mean ε, and the sunlight is AM1.5G. The sphere is far smaller than the wavelength, and a value for a range is a mean over photon energy.", "r²SCAN misplaces the f levels of La, so the transitions from or to them are unreliable.", "The lowest plasmon is taken as the first energy at which ε₁ rises through zero with an ε₂ under 2, or under 5 if that zero is sharp. The strongest peak of energy loss can lie far higher. Over 8 eV ε₁ often grazes zero, so the plasmon can be many eV wide, and another zero could have counted. Its energy hasn't been tested against measurement."], "values": {"unscreened_plasma_energy_of_free_electrons_eV": 3.77, "least_unscreened_plasma_energy_over_polarisations_eV": 3.3, "polarisation_of_plasmon_and_onset": "in the direction in which the crystal conducts best", "lowest_plasmon_eV": 12.01, "interband_onset_eV": null, "reflectance_percent": {"450 nm": 59, "550 nm": 60, "633 nm": 63, "650 nm": 63}, "permittivity_at_633_nm": {"ε1": -7.1, "ε2": 26}, "interband_ε2": {"0.5 eV": 70, "0.75 eV": 47, "1 eV": 41, "1.25 eV": 35, "1.5 eV": 33, "2 eV": 24, "3 eV": 15, "5 eV": 6.7}, "plasmonic_quality_−ε1/ε2_at_633_nm": 0.28, "colour_CIELAB": {"L*": 82, "a*": 1, "b*": 1, "C*": 2}, "sunlight_absorbed_by_an_opaque_piece_percent": 37, "daylight_through_a_10_nm_film_percent": 19, "width_of_hyperbolic_range_eV": 0.0, "absorption_of_a_small_sphere_in_water_um2_per_um3": {"400 to 700 nm": 13, "700 to 1350 nm": 4.1}, "mean_interband_ε2_from_800_to_2500_nm": 43}, "structure": {"cell": {"a": 17.277, "b": 4.597, "c": 10.566, "beta": 127.11}, "sites": [["La", "2a", 0, 0, 0], ["La", "4i", 0.3159, 0, 0.3292], ["Zn", "4i", 0.1392, 0, 0.4143], ["Zn", "4i", 0.3404, 0, 0.9525], ["In", "2c", 0, 0, 0.5], ["In", "4i", 0.1625, 0, 0.9016], ["In", "4i", 0.3338, 0, 0.697], ["In", "4i", 0.4896, 0, 0.2724]], "relaxed_in": "r²SCAN", "starting_structure": "a calculated one from the Alexandria database"}, "ground_state": {"method": "r²SCAN", "program": "dft", "energy_above_hull_meV_per_atom": 43, "magnetic_order": "none"}, "notes_on_the_results": {"notes": ["The free electrons' plasma energy is 3.77 eV (4.2 along b, 3.8 perpendicular to the bc plane and 3.3 along c). The plasmon is given for light polarised in the direction in which the crystal conducts best. That polarisation's ε₁ first rises through zero at 1.17 eV, but with an ε₂ of 30 that is too damped to count as a plasmon. The lowest zero that is sharp, or has little loss, is the plasmon at 12.01 eV.", "For light polarised in the direction in which the crystal conducts best, the ε₂ of the transitions between bands is already over 1 at 0.3 eV, the lowest energy that is looked at, so no onset is given. A clear window, in which it stays under 1 just above the plasmon, is looked for only where the plasmon lies under 5 eV.", "The absorption of a small sphere of it in water has no strong, clear peak between 0.5 and 5 eV, but rises to 73 μm² per μm³ by 5 eV. The sphere's plasmon needs ε₁ near −3.5 and a small ε₂.", "From 0.94 eV to 1.59 eV, ε₁ is negative for one polarisation and positive for another, and that is the widest of several such stretches. But to count as hyperbolic it has to be larger in size than ε₂ in both, and no such range is 0.05 eV wide. Within that stretch it comes nearest at 1.35 eV, where ε is −6.2 + 33i at 5° from c and 3.1 + 32i along b."]}, "run_times": {"this_property": ["r²SCAN single point with independent-particle optics (14 atoms, 192 k-points, 218 bands, k·p interpolation between the k-points): 63 s on 16 vCPUs (AMD EPYC)."]}}